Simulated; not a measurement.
{"formula": "Ba2LaVO6", "space_group": "Fm-3m", "property": "elastic stiffness", "method": {"name": "r²SCAN, from the stresses under strains of about 1% with the atoms relaxed, at 0 K", "program": "dft", "known_error": "In our tests of r²SCAN on semiconductors and insulators without moments, the bulk modulus was typically 6% from the measured one (167 crystals), and the shear modulus 4%, mostly too high (57)."}, "notes": ["The constants are the independent ones, in Voigt's notation.", "The first three moduli are a polycrystal's, as Hill's means of Reuss's and Voigt's bounds, and they give the sound speeds and the Debye temperature. The hydrostatic bulk modulus is a single crystal's, in the limit of zero pressure. The minimum conductivity is Cahill's estimate of what vibrations alone would carry in the same solid fully disordered, at high temperature, and isn't the crystal's.", "An elastically stable crystal can still have unstable vibrations.", "The remaining notes are on the crystal's structure and ground state.", "The gap in r²SCAN is typically 20 to 30% too narrow, by our tests."], "structure": {"cell": {"a": 8.476}, "sites": [["Ba", "8c", 0.25, 0.25, 0.25], ["La", "4a", 0, 0, 0], ["V", "4b", 0.5, 0.5, 0.5], ["O", "24e", 0.2774, 0, 0]], "relaxed_in": "r²SCAN", "starting_structure": "a calculated one from the Materials Project"}, "values": {"bulk_modulus_GPa": 138, "shear_modulus_GPa": 51.3, "young_modulus_GPa": 137, "poisson_ratio": 0.33, "elastically_stable": true, "elastic_constants_GPa": {"C11": 257, "C12": 77.7, "C44": 34.6}, "density_g_per_cm3": 6.11, "hydrostatic_bulk_modulus_GPa": 138, "bulk_modulus_bounds_GPa": [138, 138], "shear_modulus_bounds_GPa": [45.9, 56.7], "universal_anisotropy_index": 1.2, "bulk_over_shear_modulus": 2.68, "young_moduli_along_x_y_z_GPa": [221, 221, 221], "linear_compressibilities_along_x_y_z_per_TPa": [2.42, 2.42, 2.42], "longitudinal_sound_speed_km_per_s": 5.8, "transverse_sound_speed_km_per_s": 2.9, "mean_sound_speed_km_per_s": 3.25, "debye_temperature_K": 390, "minimum_lattice_thermal_conductivity_W_per_m_K": 1.1}, "ground_state": {"method": "r²SCAN", "program": "dft", "energy_above_hull_meV_per_atom": 157, "magnetic_order": "none"}, "run_times": {"this_property": ["r²SCAN relaxation in a fixed cell for the elastic constants, 3 runs (10 atoms, 5×5×5 k-mesh): from 9 s (1 step) to 26 s (4 steps) on 4 vCPUs (Intel Xeon), summing to 53 s."]}}